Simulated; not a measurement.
{"film": "amorphous In–Ga oxide (In:Ga = 1:2)", "defect": "an oxygen vacancy", "method": "Plane-wave PAW DFT in VASP 6.6.1, with the potentials In_d, Ga_d_GW, Zn, O and H, at 450 eV, in a periodic amorphous cell of about 72 metal atoms, made self-consistent at the one k-point (¼, ¼, ¼). Each run begins with a rough one in PBEsol, which in a charged cell gives a BRMIX warning, as it starts from neutral atoms. Every run is a single point at a structure that r²SCAN relaxed in our DFT code, in a cell that a learned potential had quenched. A defect's structure is a minimum from a search about one site. It needn't be the lowest there, nor its charge the stable one. The cell has one defect for about 100 O, and a uniform background cancels any charge. Its O are matched to the perfect film's by the least movement, which also names any vacant site, and a distance from the defect is from the nearest of that site and its H. r²SCAN and LAK are meta-GGAs, and HSE06 is a screened hybrid. A shift is a core electron's binding energy, as XPS sees it, less its element's mean in the perfect cell. An initial-state shift has no hole, and is that of the depth of r²SCAN's 1s level, for the metals too. A shift with the hole comes from the cost in total energy of taking an electron from one atom's O 1s, In 3d, Ga 2p or Zn 2p shell and out of the cell, while the valence electrons relax, without spin, and the atoms and the other core electrons are held. That cost less the 1s level's depth is set against its mean over eight O, or two atoms of that metal, drawn at random from the perfect cell, and the difference is added to the initial-state shift. A defect's cell is aligned with the perfect one on the levels of the half of the atoms that lie furthest from the defect. The atoms described are any hydroxyl's O, the nearest metal to any H on metal and, where electrons are trapped, the nearby metal or pair of metals whose spheres gain most s electrons in r²SCAN. Beside an H, those must also match the metals that hold the electrons in our DFT code. If that leaves no O or no metal, the most changed one is added, which is that within 4 Å whose 1s level the defect moves most, up or down. In, Ga and Zn count as bonded to O within 2.65, 2.35 and 2.5 Å, and to H within 2.45, 2.2 and 2.25, and H to O within 1.3.", "film's_making": "The film is modelled by 8 cubic, periodic and stoichiometric cells of 180 atoms, with no surface and no hydrogen of their own. A learned potential cooled each from a melt, at 10 K/ps from 1,900 to 700 K, at no pressure. r²SCAN relaxed the cells to zero pressure, though a cube keeps a shear stress of about 1 GPa, and aged them: it put a vacancy (neutral, and +2) or a proton at each O, or a hydride beside each metal atom, relaxed, undid that and relaxed again, and kept any form that was over 0.04 eV lower with no O–O or metal–metal bond. A wider search can still find lower ones. A sputtered or ALD film isn't made so, and its structure may differ.", "known_errors": "An initial-state shift can have the wrong sign beside a defect: in our first 450 or so defects, r²SCAN's hole added 0.4 to 1.0 eV at a hydroxyl, and took 0.3 to 1.0 eV from a metal with trapped electrons, 0.2 ± 0.1 from a hydride's metal and 0.1 ± 0.2 from an O beside a vacancy. Beside a charged defect that was alone, with no free carriers, the shifts would be roughly 0.2 eV higher for each positive charge and lower for each negative one, which can be 100% of them, and that isn't added. The few drawn atoms leave the zero of the shifts with a hole unsure by about 0.04 eV, or 8% of a shift of 0.5 eV. In five defects' cells, a cutoff of 600 eV or four k-points moved r²SCAN's shifts by at most 0.01 eV, or 2% of their mean size. Between gases, such shifts were within about 5% of those of PySCF with all electrons, though each metal had only two or three gases. No larger cell was tried, and no second code has repeated a film.", "lab_check": "Against hydroxyls' measured O 1s shifts in eight crystalline hydroxides and oxyhydroxides, r²SCAN's were 14% (0.16 eV) off on average, mostly too small, which passes our bar of 25%. LAK's and HSE06's were 12% off. In amorphous InGaZnO₄, ZnGa₂O₄ and ZnAl₂O₄, seven separations of O 1s from a metal's line, less the same in that metal's own oxide, were 92% (0.23 eV) off in r²SCAN, which misses that bar, though the sources themselves scatter by 0.1 to 0.3 eV. The shifts of metal–metal bonds in GaSe and InSe had the right sign and were 33% too small, but are too few for a test. No shift at a vacancy or a hydride was checked.", "series": "XPS shifts: oxygen vacancies in amorphous In–Ga oxide (In:Ga = 1:2)", "cell": {"name": "cell 7, site 89", "atoms_with_no_defect": "In24 Ga48 O108", "side_Å": 13.11, "film's_density_g/cm³": 5.82}, "charge": "+2", "metals_about_the_vacant_site_in_the_perfect_film": "Ga3", "atoms_within_4_Å_of_the_defect_or_described_below,_by_their_numbers_in_this_cell,_xyz_in_Å": "the vacant site: 0.00 0.00 0.00; Ga 70: 1.78 -0.19 -0.84; O 114: -1.91 -0.73 0.40; Ga 41: -1.65 1.09 0.79; O 131: 1.96 0.44 0.96; Ga 44: -1.08 -1.67 -1.04; O 73: 0.52 -1.23 -1.92; O 162: -0.56 1.25 2.21; O 125: -1.79 1.94 -0.87; O 119: 1.67 1.29 -1.83; O 108: -0.15 -2.02 2.42; In 23: 0.77 -0.32 3.12; O 143: -2.04 -0.78 -2.44; O 76: -0.59 -3.28 -0.34; O 100: 2.78 -1.77 -0.97; Ga 65: -2.82 1.01 -2.15; Ga 37: 2.35 2.26 1.82; Ga 27: -3.14 -1.49 1.63; O 173: 0.15 3.80 -0.90; O 139: -3.29 1.72 1.34", "about_this_form": ["The film doesn't go back once this defect is undone, so its changes include a lasting rearrangement."], "atoms": [{"line": "O 1s of atom 114", "is": "the most changed O within 4 Å", "neighbours_(and_how_many_O_each_metal_has)": "Ga at 1.88 Å (4 O), Ga at 1.90 Å (4 O), Ga at 1.91 Å (4 O)", "from_the_defect_Å": 2.08, "in_the_perfect_film": "Ga at 1.84 Å (4 O), Ga at 1.89 Å (5 O), Ga at 2.11 Å (5 O)", "moved_from_there_Å": 0.49, "initial-state_shift_in_r²SCAN_eV": 1.13, "of_which_the_change_from_the_perfect_film_eV": 1.37, "shift_with_the_hole_eV": {"r²SCAN": 1.14, "LAK": 1.18, "HSE06": 1.17}}, {"line": "Ga 2p of atom 44", "is": "the most changed metal within 4 Å", "neighbours": "O at 1.82, 1.88, 1.91 and 1.92 Å; nearest metal Ga at 2.99 Å", "from_the_defect_Å": 2.25, "in_the_perfect_film": "O at 1.84, 1.85, 1.91, 2.03 and 2.11 Å; nearest metal Ga at 2.87 Å", "moved_from_there_Å": 0.5, "initial-state_shift_in_r²SCAN_eV": 0.9, "of_which_the_change_from_the_perfect_film_eV": 0.81, "shift_with_the_hole_eV": {"r²SCAN": 0.83, "LAK": 0.89, "HSE06": 0.89}}], "other_atoms_within_4_Å": {"columns": "the atom (and its neighbours), its distance from the defect in Å, its initial-state shift in r²SCAN, and the change in that from the perfect film, in eV", "rows": ["Ga 70 (4 O) 1.98 0.56 0.75", "Ga 41 (4 O, was 5 O) 2.13 0.47 0.60", "O 131 (In2Ga2, was InGa2) 2.23 0.78 0.61", "O 73 (InGa3, was InGa2) 2.34 0.75 0.54", "O 162 (InGa2) 2.60 0.21 0.17", "O 125 (Ga3) 2.78 0.90 0.70", "O 119 (InGa2) 2.79 -0.32 -0.28", "O 108 (In3) 3.15 -0.07 0.22", "In 23 (6 O, was 5 O) 3.23 0.23 -0.02", "O 143 (In2Ga2) 3.27 1.03 0.13", "O 76 (InGa2) 3.35 0.23 0.06", "O 100 (Ga3, was InGa2) 3.43 0.45 0.43", "Ga 65 (4 O) 3.69 0.65 0.27", "Ga 37 (5 O, was 4 O) 3.73 0.54 0.03", "Ga 27 (4 O) 3.83 0.62 0.76", "O 173 (InGa2) 3.91 -0.12 -0.07", "O 139 (Ga3) 3.94 0.28 0.29"]}, "initial-state_shifts_in_r²SCAN_of_the_cell's_107_O": {"mean_change_from_the_perfect_film_of_the_12_within_4_Å_eV": 0.35, "greatest_eV": {"here": 1.13, "at_the_same_sites_in_the_perfect_film": 1.1}, "number_over_+0.8_eV": {"here": 5, "at_the_same_sites_in_the_perfect_film": 2}}, "rough_addition_to_the_shifts_beside_the_defect_if_it_were_alone,_with_no_background_or_free_carriers,_as_a_point_charge_in_the_film's_calculated_static_permittivity_eV": 0.4, "mean_seconds_for_one_hole_on_16_vCPUs,_with_the_last_two_starting_from_r²SCAN's_orbitals": {"the start in PBEsol": 235, "r²SCAN": 415, "LAK": 543, "HSE06": 2413}, "run_times": ["r²SCAN ground state, with core levels and field gradients, in VASP, 2 runs (179 to 180 atoms): 566 to 931 s each on 16 vCPUs (AMD EPYC, Intel Xeon).", "single points with a core hole in r²SCAN, then LAK, then HSE06, in VASP, 2 runs (179 atoms): 2,947 to 4,269 s each on 16 vCPUs (AMD EPYC, Intel Xeon).", "LAK ground state, with core levels and field gradients, in VASP (179 atoms): 840 s on 16 vCPUs (Intel Xeon).", "HSE06 ground state, with core levels and field gradients, in VASP (179 atoms): 3,676 s on 16 vCPUs (AMD EPYC)."]}